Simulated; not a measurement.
{"material": "amorphous Al₃₈Zr₃₅Si₂₇ oxide", "nominal_atomic_percent": {"Al": 13.52, "O": 64.41, "Si": 9.61, "Zr": 12.46}, "how_its_cells_were_made": "The learned potential PET-MAD-S 1.6 cooled 6 melts of about 103 atoms (starting temperature 3700 to 4400 K) at 81 to 97 K/ps, with its pressure corrected to DFT's, to 45% of their starting temperature, and then to 300 K in a few ps. VASP, in r²SCAN+rVV10 without spin, then relaxed each glass's atoms and volume at 0 K. Springs kept the hot anions from pairing. So fast a quench leaves more disorder than a real glass has, and the composition may really crystallise or unmix.", "cell": "Number 3 of 6. One cell's values scatter about the glass's.", "atoms_in_the_cell": {"Al": 14, "O": 65, "Si": 10, "Zr": 12}, "structure": {"method": "A learned potential's quench, last relaxed in r²SCAN+rVV10 by our DFT code.", "cubic_cell_side_angstrom": 10.728, "positions_angstrom": {"Al": [[5.36, 3.89, 0.77], [2.46, 5.79, 5.19], [3.46, 5.72, 2.65], [10.62, 2.28, 10.57], [7.67, 4.39, 5.8], [9.39, 3.0, 7.64], [6.22, 2.01, 6.9], [0.24, 4.94, 1.98], [2.34, 4.04, 0.05], [1.56, 4.56, 7.49], [6.15, 9.94, 1.11], [1.47, 7.55, 2.35], [9.41, 5.85, 7.97], [6.82, 6.98, 6.56]], "O": [[4.95, 2.59, 3.4], [0.89, 7.9, 6.4], [0.01, 6.72, 1.7], [10.5, 1.55, 7.24], [8.6, 1.22, 2.46], [2.93, 5.67, 6.89], [4.2, 9.64, 3.91], [0.97, 4.92, 5.71], [1.24, 8.69, 3.95], [6.21, 4.71, 10.2], [6.4, 5.7, 5.32], [7.15, 7.38, 10.28], [0.55, 2.6, 4.53], [3.04, 0.87, 1.32], [7.58, 3.17, 7.26], [8.13, 5.48, 1.37], [4.74, 6.9, 3.59], [1.58, 2.54, 10.16], [3.3, 1.84, 4.91], [10.54, 4.49, 8.02], [4.44, 6.78, 10.2], [7.53, 8.46, 7.41], [9.97, 9.75, 2.91], [7.01, 1.41, 5.28], [5.29, 8.48, 1.41], [3.95, 3.29, 0.0], [2.17, 2.87, 7.14], [9.44, 10.22, 6.03], [0.32, 9.81, 8.2], [2.98, 0.61, 8.98], [7.41, 3.93, 3.98], [2.01, 4.7, 1.61], [6.81, 2.98, 1.23], [2.47, 4.7, 9.12], [9.38, 3.68, 5.82], [8.26, 5.39, 9.24], [2.04, 10.23, 6.02], [7.86, 9.56, 1.4], [1.6, 0.49, 3.56], [3.0, 7.18, 1.51], [10.22, 3.74, 0.85], [9.26, 2.67, 9.47], [4.99, 5.05, 2.01], [2.01, 6.34, 3.58], [1.42, 9.28, 1.62], [10.22, 4.77, 3.51], [5.94, 0.15, 7.06], [9.51, 8.54, 10.54], [5.72, 0.54, 2.17], [8.34, 5.92, 6.62], [5.2, 1.95, 8.47], [5.15, 3.22, 6.09], [7.55, 10.02, 3.91], [3.52, 4.56, 4.35], [4.33, 8.67, 7.83], [9.94, 7.44, 8.29], [6.28, 10.09, 10.04], [7.76, 7.34, 3.07], [5.92, 6.32, 8.04], [3.48, 9.25, 10.44], [1.82, 7.65, 8.83], [3.24, 7.8, 5.41], [8.59, 0.08, 8.39], [5.96, 8.31, 5.48], [0.08, 0.63, 0.3]], "Si": [[4.07, 7.96, 0.53], [0.82, 9.98, 2.97], [8.51, 10.36, 2.67], [10.61, 4.03, 4.84], [4.64, 8.21, 4.53], [9.91, 0.03, 7.47], [4.26, 3.18, 4.78], [0.58, 8.2, 7.99], [6.71, 6.05, 9.45], [1.88, 8.75, 5.46]], "Zr": [[1.49, 1.43, 5.73], [3.65, 6.92, 8.36], [8.75, 7.41, 1.3], [7.0, 2.04, 3.33], [7.38, 10.02, 5.88], [6.61, 5.8, 3.28], [3.4, 2.59, 8.78], [1.92, 0.01, 0.0], [8.21, 3.92, 0.1], [4.79, 10.36, 8.68], [3.86, 0.72, 3.08], [8.09, 9.07, 9.34]]}}, "density": {"method": "The volume that VASP's r²SCAN+rVV10 gave after the learned potential's quench.", "known_error": "It was 4% from the measured density (root mean square) in 45 oxide glasses and dense films.", "g_per_cm3": 3.76}, "thermal_conductivity": {"method": "Calculated by the harmonic theory of Allen and Feldman, in r²SCAN+rVV10 without spin, by our plane-wave PAW DFT code. That relaxed the cell's atoms again at its volume, to 0.003 eV/Å, and found its force constants by perturbation theory, at 500 eV and Γ. They were interpolated to 4×4×4 wavevectors, with the long-ranged forces of the Born charges. A mode's diffusivity sums its couplings to the others by the heat flux, and we gave that sum's delta function a Gaussian's standard deviation of 1.4 meV, which is four spacings of the lower half of the modes. The modes have Bose–Einstein statistics, and the structure is frozen at every temperature. Anharmonicity, the long free paths of sound waves, any electrons' heat and a film's interfaces are left out.", "known_error": "It usually reads low, and it failed its check on films. For about 55 bulk oxide glasses at room temperature, it gave a median 0.8 of the measured value, and 0.65 to 1.1 for eight in ten. About a quarter of those were measured as diffusivities, which we multiplied by our own heat capacities. For 19 oxide and nitride films the median was 0.8 too, but that range was 0.5 to 1.6, and it predicted the changes between one laboratory's films no better than assuming none. In–Zn and In–Ga–Zn oxides read 0.45 to 0.75, and no oxide of Hf or Zr could be checked. Other temperatures are nearly unchecked, and the cold values can be much lower still, as Si₃N₄'s was at 100 K.", "cautions": ["Some of these results are doubtful; see the notes after them."], "at_300_k_w_per_m_k": 0.936, "along_x_y_and_z_at_300_k_w_per_m_k": [0.969, 0.928, 0.912], "by_temperature_w_per_m_k": {"100 K": 0.42, "150 K": 0.609, "200 K": 0.752, "250 K": 0.858, "300 K": 0.936, "400 K": 1.04, "500 K": 1.1, "600 K": 1.14}, "notes_on_the_results": {"cautions": ["In this cell, some interpolated modes away from Γ are imaginary, and are left out.", "In this cell, halving or doubling the Gaussian changes the value at 100 K by 14%."]}}, "dielectric_response": {"method": "Perturbation theory in r²SCAN+rVV10 by our DFT code, on a shifted 2×2×2 mesh, with the ions' part from the harmonic modes at Γ. One soft mode can dominate that part in a cell.", "known_error": "These weren't themselves checked against measurements. In 356 oxide cells both constants were a median 2% above those of a method in VASP, whose static constant erred by about 25% against measured oxides. That one was 1.6 to 1.8 times too high for five of nine films with much La or Zr, and only 0.4 to 0.6 of the four highest measured constants, those of Nb₂O₅, SrTa₂O₆, LaLuO₃ and a bismuth borate.", "electronic_dielectric_constant": 3.24, "static_dielectric_constant": 11.0, "mean_born_charges_e": {"Al": 2.89, "O": -2.0, "Si": 3.34, "Zr": 4.69}}, "run_times": ["r²SCAN+rVV10 relaxation, perturbation theory with a field and Allen–Feldman sums in our DFT code (101 atoms): 455 s on 16 vCPUs (AMD EPYC)."]}